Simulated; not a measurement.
{"title": "GeCl₃* + H* → GeCl₂* + HCl(g), at neighbouring atoms of two dimers in one row (Ge–GeCl₃ and Ge–H) on otherwise H-covered Si(001)-2×1", "sort": "elimination from an adsorbed fragment", "process": "epitaxy on Si from the vapour, or its doping, pretreatment or contamination", "equation": "GeCl₃* + H* → GeCl₂* + HCl(g)", "surface": "H-covered Si(001)-2×1: rows of dimers, eight to a cell. Each dangling bond bears H, except at the reacting site. The site is neighbouring atoms of two dimers in one row (Ge and Ge), of which the first bears GeCl₃ and the second H. In the equation, * marks a group on the surface.", "series": [{"series": "elimination from an adsorbed fragment, as the reaction changes (crystal: Si; face: (001)-2×1; cover of the other sites: H; site: neighbouring atoms of two dimers in one row; site's atoms: Ge and Ge)", "what_changes": "the reaction", "here": "GeCl₃* + H* → GeCl₂* + HCl(g), at neighbouring atoms of two dimers in one row (Ge–GeCl₃ and Ge–H)"}, {"series": "elimination from an adsorbed fragment, as the site's atoms change (reaction: GeCl₃* + H* → GeCl₂* + HCl(g); crystal: Si; face: (001)-2×1; cover of the other sites: H; site: neighbouring atoms of two dimers in one row)", "what_changes": "the site's atoms", "here": "at neighbouring atoms of two dimers in one row (Ge–GeCl₃ and Ge–H)"}, {"series": "elimination from an adsorbed fragment, as the site changes (reaction: GeCl₃* + H* → GeCl₂* + HCl(g); crystal: Si; face: (001)-2×1; cover of the other sites: H; site's atoms: Ge and Ge)", "what_changes": "the site", "here": "at neighbouring atoms of two dimers in one row (Ge–GeCl₃ and Ge–H)"}], "method": {"slab": "The slab has 7 atomic layers, and was built at the bulk's r²SCAN+rVV10 lattice constants. Its lowest two layers are held, as is the underside's ending of H. The top's reconstruction and cover were chosen, and weren't tested against others. For this record DFT relaxed all but the 64 held atoms of the slab's 163 (Ge₃Si₁₁₀H₄₇Cl₃), in a periodic cell of 15.37 by 15.37 Å at 90° (2.36 nm²) that is 25 Å high. Any DFT that went into making the slab beforehand, as for its lattice constants, was done in our DFT code, another plane-wave PAW code.", "dft": "Plane-wave PAW DFT in VASP 6.6.1, with a cutoff of 500 eV, the single k-point (0.25, 0.25), Gaussian smearing of 0.02 eV and a dipole correction. Each gas is one molecule in a box, at the same cutoff. The PAW datasets are VASP's Cl_h, Ge_d, H_GW and Si, whose projectors are applied in real space on slabs. Structures were converged on r²SCAN+rVV10's own forces, to 0.03 eV/Å unless a doubt says otherwise, by our optimiser, in which a learned potential only chooses the next point. Each energy is then a single point from a fresh start, with its total moment held at a whole number. Where a closed shell on a slab had orbitals that polarise easily, or a narrow gap, a start with opposed moments was tried too, and a triplet if that won, if the gap was narrow or, in r²SCAN+rVV10, if one atom had filled and empty levels close together. A molecule with a small gap was tried at other total moments. Other methods began from r²SCAN+rVV10's moments, and on a slab kept an open shell's total. The lowest state is given, and that search can miss a lower one. The values in HSE06-D3(BJ), rev-vdW-DF2 and RPBE are such single points on r²SCAN+rVV10's structures, and not those methods' own minima or saddles. RPBE has no dispersion term, so can put a state that dispersion binds, as it does a large adsorbed molecule, far too high. Short launches in RPBE start each run, seed its spins, and print the charges of r²SCAN+rVV10's orbitals, which they then hold still. Their energies and forces, of which VASP can warn, aren't used.", "search": "Paths were searched with the potential PET-MAD (PET-MAD-S 1.6, learned from r²SCAN without spin), with D3(BJ) added. From 6 choices of reacting atoms it relaxed 96 poses with the bonds half made, tried to climb from 6 of them to saddles, and drove the bonds from 10 other starts, and found 12 paths, repeats included. The choices were of these sorts: the group's Cl leaves with the other site's H; the group's Cl leaves with the other site's H, and its Ge atom bonds to that site. 4 of the lowest paths were then tried in DFT. The record gives one that runs downhill from the gas if there is one, and otherwise the lowest, preferring those without side reactions. Each saddle has a negative curvature in DFT, and was followed down on both sides. A lower path, or another reaction altogether, may exist.", "zero_point_terms": "They are harmonic, from the vibrations of 11 atoms at and around the reacting bonds, with all the others held. Each is for r²SCAN+rVV10's own states, and needn't suit a method whose value is between others. DFT's are from central differences of 0.03 Å, which soften the turning of an X–H, so that a free H₂'s or HF's reads up to about 200i cm⁻¹. "}, "known_errors": ["This sort of step hasn't been checked against measurements. Where 17 of our saddles' energies from the gas were set against experiments, mostly for small molecules on silicon and metals, r²SCAN+rVV10 was off by 0.38 eV on average (70% of their mean size), and too low in 16. On the same structures the error was 0.30 eV (55%) in rev-vdW-DF2, 0.28 eV (51%) in RPBE. These checks, and any counts of repeated searches, are from calculations in our DFT code, another code. On our DFT code's structures for 81 cases, VASP's barriers and energies differed from that code's by a mean 0.016 eV in r²SCAN+rVV10 (1.4% of their mean size), by 0.009 eV or less in HSE06-D3(BJ) and RPBE (under 1%), and by 0.031 eV in rev-vdW-DF2 (3%). In the 38 quickest of 64 cases that were repeated whole, r²SCAN+rVV10's values differed by a median 0.013 eV (1%). But three of those searches ended with another path or site, and had values up to fourfold, or 1.5 eV, apart.", "In 94 random steps of this kind, a second search with two to four times the tries found a path more than 0.1 eV lower, or one with no barrier, in 6, where barriers averaged 1.0 eV. Six slower ones hadn't ended, and neither search can find a mechanism that wasn't among its routes.", "In our DFT code, a finer k-mesh moved barriers and reaction energies by under 0.01 eV on average (under 1%), and by 0.17 eV at most.", "Energies are electronic ones, extrapolated to no smearing, with no zero-point, thermal or entropy terms and no spin–orbit coupling. They hold for this slab and coverage, and the slab's size wasn't varied for this case."], "doubts": ["Some of these results are doubtful; see the notes after them."], "reacting_bonds": {"site_and_mechanism": "the group's Cl leaves with the other site's H", "bonds_to_form": ["Cl163–H159"], "bonds_to_break": ["Ge160–Cl163", "Ge15–H159"]}, "outcome": "One saddle was found on the path. The path's largest rise is from the surface before the step to the products apart.", "values": [{"quantity": "barrier", "definition": "The energy of the saddle less that of the surface before the step.", "eV": {"r²SCAN+rVV10": 2.19, "HSE06-D3(BJ)": 2.28, "rev-vdW-DF2": 1.82, "RPBE": 1.86}, "agreement": "The slab's 3 methods with dispersion span 0.46 eV, or 21% of r²SCAN+rVV10's value.", "zero_point_term_to_add_eV": {"r²SCAN+rVV10": -0.11}}, {"quantity": "reverse barrier", "definition": "The energy of the saddle less that of the path's end.", "eV": {"r²SCAN+rVV10": 0.07, "HSE06-D3(BJ)": 0.14, "rev-vdW-DF2": -0.04, "RPBE": -0.07}, "agreement": "The slab's 3 methods with dispersion disagree on the sign, and span 0.18 eV. RPBE, without dispersion, has the opposite sign to r²SCAN+rVV10.", "zero_point_term_to_add_eV": {"r²SCAN+rVV10": -0.05}}, {"quantity": "largest rise", "definition": "Each method's own largest rise from one state to a later one, between the reactants and the products, among the states that it calculated. In r²SCAN+rVV10 it's from the surface before the step to the products apart.", "eV": {"r²SCAN+rVV10": 2.35, "HSE06-D3(BJ)": 2.41, "rev-vdW-DF2": 2.07, "RPBE": 1.93}, "agreement": "The slab's 3 methods with dispersion span 0.34 eV, or 14% of r²SCAN+rVV10's value.", "zero_point_term_to_add_eV": {"r²SCAN+rVV10": -0.07}}, {"quantity": "reaction energy", "definition": "The energy of the products apart less that of the surface before the step. It's negative where the step releases energy. The surface after was relaxed from this path's end, and may not be in its lowest form.", "eV": {"r²SCAN+rVV10": 2.35, "HSE06-D3(BJ)": 2.41, "rev-vdW-DF2": 2.07, "RPBE": 1.73}, "agreement": "The slab's 3 methods with dispersion agree on the sign, and span 0.34 eV, or 14% of r²SCAN+rVV10's value. RPBE, without dispersion, has the same sign as r²SCAN+rVV10.", "zero_point_term_to_add_eV": {"r²SCAN+rVV10": -0.07}}, {"quantity": "reaction energy to the lowest product found", "definition": "The same equation's energy, to the lowest product of a separate search over sites and conformers, which a learned potential proposed and DFT relaxed. No path to that product was calculated. This case's series take this value. Its route or site, before it relaxed: the group's Cl leaves with the other site's H, and its Ge atom bonds to that site. In it Ge15 is bonded to Si27, Si31, Si16 and Ge160; Ge160 is bonded to Cl162, Cl161, Ge11 and Ge15.", "eV": {"r²SCAN+rVV10": 1.42, "HSE06-D3(BJ)": 1.44, "rev-vdW-DF2": 1.22, "RPBE": 0.81}, "agreement": "The slab's 3 methods with dispersion agree on the sign, and span 0.22 eV, or 15% of r²SCAN+rVV10's value. RPBE, without dispersion, has the same sign as r²SCAN+rVV10."}, {"quantity": "reaction energy before anything leaves", "definition": "The energy of the path's end less that of the surface before the step.", "eV": {"r²SCAN+rVV10": 2.11, "HSE06-D3(BJ)": 2.14, "rev-vdW-DF2": 1.86, "RPBE": 1.93}, "agreement": "The slab's 3 methods with dispersion agree on the sign, and span 0.28 eV, or 13% of r²SCAN+rVV10's value. RPBE, without dispersion, has the same sign as r²SCAN+rVV10.", "zero_point_term_to_add_eV": {"r²SCAN+rVV10": -0.06}}, {"quantity": "desorption energy of what leaves", "definition": "The energy of the products apart less that of the path's end. It includes the surface's relaxation afterwards, and no barrier to it was searched for.", "eV": {"r²SCAN+rVV10": 0.23, "HSE06-D3(BJ)": 0.27, "rev-vdW-DF2": 0.2, "RPBE": -0.19}, "agreement": "The slab's 3 methods with dispersion agree on the sign, and span 0.07 eV, or 30% of r²SCAN+rVV10's value. RPBE, without dispersion, has the opposite sign to r²SCAN+rVV10.", "zero_point_term_to_add_eV": {"r²SCAN+rVV10": -0.02}}], "rate_constants": {"about": "log₁₀ of rates in s⁻¹ over one saddle at one site, by harmonic transition-state theory. Each takes its method's energies, and r²SCAN+rVV10's quantum vibrations of the atoms that the zero-point terms cover, with those under 50 cm⁻¹ raised to that. The spread is that of the methods with dispersion. It isn't the whole error, since tunnelling, other paths, anharmonic motion and the other atoms' entropy are left out. None is given where a barrier is too low for the theory, or from a molecule that the method binds by under 3kT. They haven't been checked against measurements, and aren't rates of growth or etching.", "tables": [{"of": "From the surface before the step over the saddle. The products lie above this saddle, so the whole step can be far slower.", "rates": [{"celsius": 400, "log10_per_second": {"r²SCAN+rVV10": -1.6, "HSE06-D3(BJ)": -2.3, "rev-vdW-DF2": 1.1, "RPBE": 0.8}, "spread_in_decades": 3.4}, {"celsius": 600, "log10_per_second": {"r²SCAN+rVV10": 2.0, "HSE06-D3(BJ)": 1.5, "rev-vdW-DF2": 4.1, "RPBE": 3.9}, "spread_in_decades": 2.6}, {"celsius": 800, "log10_per_second": {"r²SCAN+rVV10": 4.3, "HSE06-D3(BJ)": 3.9, "rev-vdW-DF2": 6.0, "RPBE": 5.9}, "spread_in_decades": 2.1}, {"celsius": 1000, "log10_per_second": {"r²SCAN+rVV10": 5.9, "HSE06-D3(BJ)": 5.6, "rev-vdW-DF2": 7.4, "RPBE": 7.2}, "spread_in_decades": 1.8}]}, {"of": "Backwards from the path's end over the saddle. The molecule can desorb instead, so this doesn't rank gases by how readily they react.", "rates": [{"celsius": 400, "log10_per_second": {"r²SCAN+rVV10": null, "HSE06-D3(BJ)": 11.3, "rev-vdW-DF2": null, "RPBE": null}}, {"celsius": 600, "log10_per_second": {"r²SCAN+rVV10": null, "HSE06-D3(BJ)": 11.5, "rev-vdW-DF2": null, "RPBE": null}}]}]}, "notes": ["In rev-vdW-DF2 the atoms' moments differ much from r²SCAN+rVV10's in the saddle.", "In RPBE the atoms' moments differ much from r²SCAN+rVV10's in the saddle.", "HSE06-D3(BJ)'s exact exchange is on VASP's coarser grid (PRECFOCK = Fast). "], "states": {"about": "All of these are r²SCAN+rVV10's, unless a key names another method. An atom's number is its place in the cell, and a bonded neighbour is any atom within about 1.3 times the sum of the covalent radii, which at a saddle can be a mere contact. Energies count from the surface before the step, with any arriving gas far away. An imaginary wavenumber is from DFT's curvature along a direction that the optimiser's model gave, so its size is roughly a lower limit. Stiff vibrations are the harmonic ones above 1300 cm⁻¹, of the atoms around the reacting bonds alone. An atom's moment is that within its Voronoi cell. A slab's gap and edges are those of the whole thin slab at its k-points, surface states and underside included, so they aren't the material's own. Those points omit Γ, so they can overstate even the slab's gap, and serve only to compare states. Where a molecule has no bound empty level, its LUMO is a state of its box. The dipole is the whole cell's, and is positive where its positive end is on top. Bader's charges are left out where their basins were doubtful, and on a slab with covalent bonds between like atoms, where their signs can mislead. Hirshfeld's are on another scale, and are usually several times smaller. ", "in_order": [{"state": "the surface before the step", "is": "a minimum", "energy_eV": 0.0, "lengths_Å": {"Cl163–H159": 3.04, "Ge160–Cl163": 2.17, "Ge15–H159": 1.53}, "stiff_vibrations_per_cm": [2095, 2163], "bonded_neighbours_Å": {"Ge15": "H159 1.53, Si31 2.39, Si27 2.39, Si16 2.44", "H159": "Ge15 1.53", "Ge160": "Cl162 2.15, Cl163 2.17, Cl161 2.17, Ge11 2.43", "Cl163": "Ge160 2.17"}, "hirshfeld_charges_e": {"Ge15": 0.05, "H159": -0.06, "Ge160": 0.3, "Cl163": -0.11}, "gap_eV": {"r²SCAN+rVV10": 1.99, "HSE06-D3(BJ)": 2.42}, "band_edges_from_the_vacuum_eV": {"r²SCAN+rVV10": {"highest_filled": -5.71, "lowest_empty": -3.72}, "HSE06-D3(BJ)": {"highest_filled": -5.95, "lowest_empty": -3.53}}, "dipole_e_Å": -0.22}, {"state": "the path's start", "is": "a minimum", "energy_eV": 0.02, "lengths_Å": {"Cl163–H159": 3.12, "Ge160–Cl163": 2.16, "Ge15–H159": 1.53}}, {"state": "the saddle", "is": "a saddle", "energy_eV": 2.19, "lengths_Å": {"Cl163–H159": 1.39, "Ge160–Cl163": 3.03, "Ge15–H159": 2.0}, "angles_deg": {"Ge160–Cl163–H159": 110, "Ge15–H159–Cl163": 165}, "stiff_vibrations_per_cm": [1331, 2166], "bonded_neighbours_Å": {"Ge15": "Si31 2.38, Si27 2.39, Si16 2.46", "H159": "Cl163 1.39", "Ge160": "Cl162 2.21, Cl161 2.21, Ge11 2.52", "Cl163": "H159 1.39"}, "hirshfeld_charges_e": {"Ge15": 0.02, "H159": 0.02, "Ge160": 0.25, "Cl163": -0.1}, "moments_muB": {"cell": 0.0, "Ge160": 0.31, "Ge15": -0.24, "Ge11": 0.12, "H159": -0.11}, "gap_eV": {"r²SCAN+rVV10": 0.7, "HSE06-D3(BJ)": 1.02}, "dipole_e_Å": -0.28}, {"state": "the path's end", "is": "a minimum", "energy_eV": 2.11, "lengths_Å": {"Cl163–H159": 1.32, "Ge160–Cl163": 3.34, "Ge15–H159": 2.34}, "stiff_vibrations_per_cm": [2168, 2350], "bonded_neighbours_Å": {"Ge15": "Si31 2.39, Si27 2.39, Si16 2.45", "H159": "Cl163 1.32", "Ge160": "Cl161 2.21, Cl162 2.22, Ge11 2.53", "Cl163": "H159 1.32"}, "hirshfeld_charges_e": {"Ge15": 0.01, "H159": 0.05, "Ge160": 0.23, "Cl163": -0.06}, "moments_muB": {"cell": 0.0, "Ge15": -0.4, "Ge160": 0.4, "Ge11": 0.18, "H159": -0.13}, "gap_eV": {"r²SCAN+rVV10": 0.9, "HSE06-D3(BJ)": 1.27}, "dipole_e_Å": -0.22}, {"state": "the surface after the step", "is": "a minimum", "stiff_vibrations_per_cm": [2166], "bonded_neighbours_Å": {"Ge15": "Si27 2.38, Si31 2.39, Si16 2.46", "Ge160": "Cl162 2.21, Cl161 2.22, Ge11 2.54"}, "hirshfeld_charges_e": {"Ge15": 0.02, "Ge160": 0.22}, "moments_muB": {"cell": 0.0, "Ge15": -0.53, "Ge160": 0.37, "Ge11": 0.18}, "gap_eV": {"r²SCAN+rVV10": 0.63, "HSE06-D3(BJ)": 0.91}, "band_edges_from_the_vacuum_eV": {"r²SCAN+rVV10": {"highest_filled": -5.43, "lowest_empty": -4.81}, "HSE06-D3(BJ)": {"highest_filled": -5.55, "lowest_empty": -4.64}}, "dipole_e_Å": -0.17}, {"state": "the leaving gas", "is": "a molecule of HCl", "lengths_Å": {"Cl163–H159": 1.28}, "stiff_vibrations_per_cm": [2971], "bonded_neighbours_Å": {"H159": "Cl163 1.28", "Cl163": "H159 1.28"}, "hirshfeld_charges_e": {"H159": 0.11, "Cl163": -0.11}, "homo_lumo_gap_eV": {"r²SCAN+rVV10": 7.8, "HSE06-D3(BJ)": 8.31}}]}, "structures": {"about": "Positions in Å of the reacting groups and the atoms that hold them, with the vacuum along +z. The slab is periodic in its plane, so two bonded atoms may be printed a cell apart. The minima and saddles are r²SCAN+rVV10's.", "the path's start": "Ge11 8.45 7.66 14.92; Ge15 8.40 11.56 15.02; Si16 10.85 11.54 15.00; Si27 7.77 9.63 13.76; Si31 7.80 13.48 13.75; H159 7.84 11.56 16.45; Ge160 7.62 7.34 17.17; Cl161 5.88 6.05 17.21; Cl162 9.07 6.33 18.41; Cl163 7.03 9.13 18.23", "the saddle": "Ge11 8.44 7.67 14.94; Ge15 8.41 11.57 14.99; Si16 10.86 11.54 14.98; Si27 7.76 9.62 13.76; Si31 7.79 13.50 13.73; H159 7.55 10.95 16.69; Ge160 7.64 7.25 17.29; Cl161 5.86 5.95 17.12; Cl162 9.16 5.90 18.15; Cl163 7.01 10.18 17.72", "the path's end": "Ge11 8.46 7.66 14.95; Ge15 8.44 11.55 14.96; Si16 10.89 11.54 14.98; Si27 7.76 9.60 13.75; Si31 7.78 13.49 13.74; H159 6.96 10.76 16.60; Ge160 7.76 7.29 17.35; Cl161 5.94 6.04 17.18; Cl162 9.27 5.81 18.01; Cl163 6.04 10.16 17.32"}, "notes_on_the_results": {"doubts": ["On this path the group's Ge atom doesn't bond to the site that has lost its H. So the path's reaction energy, and any reverse barrier, are those of a form that lies well above the lowest product.", "This path's product lies 0.9 eV above the lowest that was found in r²SCAN+rVV10, so the rise to it is this path's alone, and the step's may be far lower."]}, "run_times": ["relaxations with the learned potential PET-MAD and D3(BJ) (163 atoms): 37 s on 8 vCPUs (AMD EPYC).", "search for the step's paths with the learned potential PET-MAD and D3(BJ) (163 atoms): 4,390 s on 16 vCPUs (AMD EPYC).", "r²SCAN+rVV10 relaxation in VASP, with the learned potential PET-MAD choosing the steps, 4 runs (161 to 163 atoms): 1,708 to 3,453 s each on 32 vCPUs (AMD EPYC, Intel Xeon).", "r²SCAN+rVV10 single point in VASP, after a rough start in RPBE, 8 runs (161 to 163 atoms): 1,618 to 5,362 s each on 32 vCPUs (AMD EPYC, Intel Xeon).", "r²SCAN+rVV10 search for saddles and their ends in VASP, with the learned potential PET-MAD choosing the steps (163 atoms): 76,916 s on 32 vCPUs (AMD EPYC).", "r²SCAN+rVV10 relaxation of a molecule in VASP, with the learned potential PET-MAD choosing the steps (2 atoms): 59 s on 8 vCPUs (AMD EPYC).", "r²SCAN+rVV10 single point of a molecule in VASP, after a rough start in RPBE (2 atoms): 85 s on 8 vCPUs (AMD EPYC).", "rev-vdW-DF2 single point of a molecule in VASP, after a rough start in RPBE (2 atoms): 39 s on 8 vCPUs (AMD EPYC).", "RPBE single point of a molecule in VASP, after a rough start in RPBE (2 atoms): 18 s on 8 vCPUs (AMD EPYC).", "HSE06-D3(BJ) single point of a molecule in VASP, after a rough start in RPBE (2 atoms): 25 s on 8 vCPUs (AMD EPYC).", "rev-vdW-DF2 single point in VASP, after a rough start in RPBE, 2 runs (161 to 163 atoms): 514 to 620 s each on 16 vCPUs (AMD EPYC).", "RPBE single point in VASP, after a rough start in RPBE, 2 runs (161 to 163 atoms): 337 to 462 s each on 16 vCPUs (AMD EPYC).", "HSE06-D3(BJ) single point in VASP, after a rough start in RPBE, 5 runs (161 to 163 atoms): 1,727 to 6,284 s each on 32 vCPUs (AMD EPYC, Intel Xeon).", "rev-vdW-DF2 single point in VASP, after a rough start in RPBE, 3 runs (161 to 163 atoms): 814 to 1,923 s each on 32 vCPUs (AMD EPYC, Intel Xeon).", "RPBE single point in VASP, after a rough start in RPBE, 3 runs (161 to 163 atoms): 380 to 1,420 s each on 32 vCPUs (AMD EPYC, Intel Xeon).", "r²SCAN+rVV10 force constants by finite differences in VASP, 4 runs (161 to 163 atoms): 7,698 to 23,011 s each on 32 vCPUs (AMD EPYC).", "r²SCAN+rVV10 force constants by finite differences in VASP (2 atoms): 270 s on 8 vCPUs (AMD EPYC).", "search for the lowest product with the learned potential PET-MAD and D3(BJ) (163 atoms): 320 s on 16 vCPUs (AMD EPYC)."]}